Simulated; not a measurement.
{"formula": "CsBi3Se5", "space_group": "Pnma", "property": "relaxed structure and ground state", "method": {"name": "PBEsol", "program": "dft", "in_general": "The crystal is relaxed with density functional theory in a plane-wave PAW code, using PBEsol, a GGA functional, with spin. DFT starts from a learned potential's guess (PET-MAD or PET-OMat) where that lies near the starting structure, and from the starting structure too where the guess goes far. A few collinear magnetic orders are tried wherever a moment survives, and the relaxation keeps the starting symmetry unless such an order lowers it. All this is at 0 K, for perfectly ordered crystals, without zero-point energy, spin–orbit coupling, a Hubbard U or long-range dispersion forces.", "caveats": ["Spin–orbit coupling, which is left out, may narrow or close this gap. In our tests on 266 insulators with bismuth, pooled over methods from PBE and r²SCAN to hybrids and G₀W₀, it took 0.45 eV off the gap in the median, and up to 1.7."]}, "structure": {"cell": {"a": 22.572, "b": 4.14, "c": 12.358}, "sites": [["Cs", "4c", 0.2132, 0.25, 0.0101], ["Bi", "4c", 0.0245, 0.25, 0.1364], ["Bi", "4c", 0.1224, 0.25, 0.6968], ["Bi", "4c", 0.4262, 0.25, 0.9081], ["Se", "4c", 0.063, 0.25, 0.9155], ["Se", "4c", 0.155, 0.25, 0.4728], ["Se", "4c", 0.3013, 0.25, 0.2532], ["Se", "4c", 0.3884, 0.25, 0.6937], ["Se", "4c", 0.4799, 0.25, 0.1388]], "relaxed_in": "PBEsol", "starting_structure": "a measured one from the Crystallography Open Database", "before_relaxation": {"space_group": "Pnma", "cell": {"a": 22.74, "b": 4.171, "c": 12.472}, "sites": [["Cs", "4c", 0.212, 0.25, 0.0115], ["Bi", "4c", 0.0238, 0.25, 0.1366], ["Bi", "4c", 0.1237, 0.25, 0.6937], ["Bi", "4c", 0.4255, 0.25, 0.9062], ["Se", "4c", 0.0633, 0.25, 0.9154], ["Se", "4c", 0.1561, 0.25, 0.4714], ["Se", "4c", 0.3011, 0.25, 0.2526], ["Se", "4c", 0.388, 0.25, 0.6942], ["Se", "4c", 0.4808, 0.25, 0.139]]}}, "values": {"volume_Å3_per_atom": 32.08, "density_g_per_cm3": 6.64, "formation_energy_eV_per_atom": -0.581, "band_gap_eV": 0.92, "least_direct_gap_eV": 1.04, "magnetic_order": "none"}, "measured": ["Measured at an unlisted temperature: a = 22.740 Å, b = 4.171 Å and c = 12.472 Å (Kim et al., Chemical Communications, 2006; COD 7100873). The relaxed volume is 2.4% smaller. In the measured cell, the relaxed fractional coordinates put every atom within 0.05 Å of its measured place."], "notes_on_the_results": {"notes": ["Relaxed CsBi₃Se₅: space group Pnma, 36 atoms in the primitive cell, 32.08 Å³ per atom, 6.64 g/cm³", "Neighbours: Cs has 8 Se at 3.59 to 3.83 Å. Bi1 and Bi3 have 6 Se at 2.78 to 3.10 Å [BiSe₆ octahedron, uneven bonds, angles 84 to 94°]. Bi2 has 6 Se at 2.78 to 3.18 Å [BiSe₆ octahedron, uneven bonds, angles 81 to 96°]. Se1 has 4 Bi (1 at 2.87, 2 at 2.93 and 1 at 3.02 Å) and 1 Cs at 3.59 Å. Se2 and Se4 have 3 Bi at 2.78 to 2.94 Å and 2 Cs at 3.65 to 3.83 Å. Se3 has 2 Bi at 2.78 Å (96° apart) and 3 Cs (1 at 3.60 and 2 at 3.80 Å). Se5 has 6 Bi at 2.95 to 3.18 Å.", "Formation energy: −0.581 eV per atom, from bcc Cs (space group Im-3m), rhombohedral Bi (space group R-3m) and trigonal Se (space group P3_121).", "Magnetism: no moments survive from a start with parallel spins.", "Band gap (PBEsol): 0.92 eV, indirect, from a point near k = (0, 0.17, 0.22) to the zone-boundary point k = (0, 0, 0.5). At their nearest, the two edges' k-points lie 0.29 Å⁻¹ apart. The least direct gap is 1.04 eV, at a point near k = (0, 0, 0.46). Spin–orbit coupling, which is left out, may narrow or close this gap. In our tests on 266 insulators with bismuth, pooled over methods from PBE and r²SCAN to hybrids and G₀W₀, it took 0.45 eV off the gap in the median, and up to 1.7. Here k is in the reciprocal axes of the conventional cell."]}, "run_times": {"this_calculation": ["The learned potential PET-MAD, first guess at the structure, which DFT may not use (36 atoms): 13 s on 4 vCPUs (AMD EPYC).", "PBEsol single point (36 atoms, 10 k-points, spin-polarised): 73 s on 4 vCPUs (AMD EPYC).", "PBEsol single point (36 atoms, 42 k-points): 28 s on 16 vCPUs (Intel Xeon).", "PBEsol relaxation (36 atoms, 10 k-points, 6 steps): 47 s on 16 vCPUs (AMD EPYC).", "PBEsol single point with band energies, 5 runs (36 atoms, 10 k-points): from 16 s (bands at 14 k-points) to 82 s (bands at 50 k-points) on 16 vCPUs, summing to 3.1 min.", "Together these used 76 vCPU-minutes."]}}